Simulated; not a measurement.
{"formula": "NiSeO3", "space_group": "Pnma", "property": "lattice thermal conductivity", "of": {"temperature_K": 600}, "method": {"name": "the phonons' Boltzmann equation with three-phonon, four-phonon and isotope scattering but none by spins, and wave-like tunnelling between branches, on forces from r²SCAN+U", "program": "The DFT code, phono3py 4.13 and FourPhonon 1.3, with our own scripts for the force constants", "known_error": "In our test of r²SCAN near 300 K on 7 crystals with such strongly damped phonons, it was typically a factor of 1.4 from the measured value, and mostly too low. None of those was a metal or a magnet, or held hydrogen."}, "notes": ["The crystal is taken as perfectly ordered, and any mixing of its elements on one kind of site, as in a solid solution, would usually lower the conductivity, and greatly if their masses differ widely.", "The conductivity is a mean over directions, for the perfect lattice as it is at 0 K, whether or not that survives to this temperature.", "The force constants were fitted to the forces in 70 randomly displaced supercells, with Born charges found by perturbation theory with PBEsol+U, on the crystal as relaxed in that, with a U of 6.2 eV on Ni.", "The forces are those of the antiferromagnetic state that was calculated, at 0 K. Heat that the spins carry is left out, and so is their scattering of phonons. That scattering would lower the lattice's part, above all where the spins are disordered. In our test at 300 K, MnF₂, MnO and MnTe, and NiO and Fe₂O₃ with a U, came out at 0.7 to 1.4 times their measured conductivities, but Cr₂O₃ at 3.4 times.", "The strongest bonds set the cubic forces' share, which says little of a loosely held atom.", "The carriers' medians are weighted by the heat that each mode carries, and that of the free path needn't be the product of the other two. These medians follow whichever modes still carry the heat, so more scattering can raise them.", "Branches are counted from the lowest at each wavevector.", "The phonons' mesh has 315 wavevectors, and a listed mode's share of the heat is that of all its equivalent wavevectors together. The modes nearest Γ also stand for the longer waves that the mesh misses, so their shares, and those of the lowest frequencies, depend on the mesh.", "Tunnelling between branches is in the conductivity, and is left out of the shares of the heat and of the medians.", "The grains' walls are taken to scatter every phonon. The values by axis within one grain have the bulk crystal's tunnelling.", "An element's sites are numbered in the order in which the structure lists them.", "The heat capacity and the diffusivity too are the vibrations' alone.", "Wavevectors q are in the reciprocal axes of the conventional cell.", "The remaining notes are on the crystal's structure and ground state.", "A real form can lie above another if it is made at high pressure or temperature. DFT can also misrank two forms, as r²SCAN puts rutile above anatase, and hcp Co above bcc.", "In our tests on oxides of divalent Mn or Ni, the gap in r²SCAN with a U was mostly too narrow, by up to 1.8 eV.", "r²SCAN+U can choose the wrong magnetic order, or give one to a crystal that really has none."], "caution": "Some of these results are doubtful; see the notes after them.", "structure": {"cell": {"a": 5.903, "b": 7.548, "c": 4.949}, "sites": [["Ni", "4a", 0, 0, 0], ["Se", "4c", 0.0212, 0.25, 0.4805], ["O", "4c", 0.0719, 0.25, 0.8237], ["O", "8d", 0.183, 0.0753, 0.361]], "relaxed_in": "r²SCAN+U (U = 2.4 eV on Ni)", "starting_structure": "a calculated one from the Materials Project"}, "values": {"conductivity_W_per_m_K": 3.5, "conductivity_by_axis_W_per_m_K": {"a": 3.4, "b": 3.8, "c": 3.5}, "isotopically_pure_conductivity_W_per_m_K": 3.6, "conductivity_in_100_nm_grains_W_per_m_K": 3.0, "conductivity_by_axis_within_one_100_nm_grain_W_per_m_K": {"a": 2.8, "b": 3.3, "c": 3.1}, "frequency_below_which_heat_is_carried_in_100_nm_grains_cm-1": {"50%": 92, "90%": 258}, "percent_of_heat_by_the_lowest_three_branches_in_100_nm_grains": 62, "lattice_thermal_diffusivity_mm2_per_s": 1.0, "isochoric_heat_capacity_MJ_per_m3_K": 3.48, "heat_carriers": {"median_free_path_nm": 9.5, "median_speed_km_per_s": 3.0, "median_lifetime_ps": 2.9, "percent_of_heat_capacity_that_carries_half_the_heat": 1.3}, "frequency_below_which_heat_is_carried_cm-1": {"50%": 82, "90%": 219}, "percent_of_heat_by_frequency_cm-1": {"0 to 50": 28, "50 to 100": 34, "100 to 150": 18, "150 to 200": 8, "200 to 250": 3, "250 to 300": 3, "300 to 350": 1, "350 to 400": 2, "over 400": 4}, "percent_of_heat_by_branch": {"1": 27, "2": 21, "3": 21, "4": 4, "5": 3, "6": 2, "7 to 60": 23}, "modes_that_carry_the_most_heat": [{"branch": 3, "at": "q = (1/7, 0, 0)", "equivalent_wavevectors": 2, "frequency_cm-1": 47, "speed_km_per_s": 5.7, "lifetime_ps": 14, "percent_of_heat": 3.1}, {"branch": 1, "at": "q = (1/7, 0, 0)", "equivalent_wavevectors": 2, "frequency_cm-1": 26, "speed_km_per_s": 3.2, "lifetime_ps": 33, "percent_of_heat": 2.5}, {"branch": 3, "at": "q = (1/7, 1/5, 0)", "equivalent_wavevectors": 4, "frequency_cm-1": 66, "speed_km_per_s": 5.0, "lifetime_ps": 7.3, "percent_of_heat": 2.4}, {"branch": 1, "at": "q = (0, 1/5, 0)", "equivalent_wavevectors": 2, "frequency_cm-1": 29, "speed_km_per_s": 3.3, "lifetime_ps": 27, "percent_of_heat": 2.3}, {"branch": 3, "at": "q = (0, 1/5, 0)", "equivalent_wavevectors": 2, "frequency_cm-1": 49, "speed_km_per_s": 5.3, "lifetime_ps": 9.6, "percent_of_heat": 2.2}, {"branch": 3, "at": "q = (0, 0, 1/9)", "equivalent_wavevectors": 2, "frequency_cm-1": 46, "speed_km_per_s": 6.1, "lifetime_ps": 7.7, "percent_of_heat": 1.8}, {"branch": 3, "at": "q = (1/7, 0, 1/9)", "equivalent_wavevectors": 4, "frequency_cm-1": 65, "speed_km_per_s": 5.6, "lifetime_ps": 4.8, "percent_of_heat": 1.8}, {"branch": 3, "at": "q = (1/7, 1/5, 1/9)", "equivalent_wavevectors": 8, "frequency_cm-1": 83, "speed_km_per_s": 5.3, "lifetime_ps": 2.9, "percent_of_heat": 1.8}], "heat_capacity_weighted_anharmonic_linewidth_percent_of_frequency": 4.0, "cubic_forces_at_classical_thermal_displacements_percent_of_harmonic": 20, "four_phonon_percent_of_heat_carrying_phonons_scattering": 8, "tunnelling_percent_of_conductivity": 15}, "ground_state": {"method": "r²SCAN+U", "program": "dft", "energy_above_hull_meV_per_atom": 17, "magnetic_order": "antiferromagnetic"}, "notes_on_the_results": {"notes": ["The conductivity would be 7% higher without four-phonon scattering, and 1% higher in the relaxation-time approximation.", "Our own correction for the longest sound waves, which phono3py's mesh samples poorly, gives 12% of the conductivity.", "Tunnelling isn't calculated again for the mean values without four-phonon scattering, with one isotope of each element and in grains, but is held at 0.54 W/(m K).", "By the fitted force constants, the lowest optical mode at Γ is 128 cm⁻¹, moving the atoms mostly along a, with 73% of its kinetic energy on Ni and 19% on O (18% on O2); and the lowest mode of the waves that double the cell, at q = (0, 1/2, 0), is 70 cm⁻¹, moving the atoms mostly along a, with 44% of its kinetic energy on Se, 32% on Ni and 24% on O (16% on O2).", "At 600 K its phonons are strongly damped. Heat then also shifts their frequencies, which is left out, and can change the value by a third or more.", "A separate calculation of its harmonic spectrum, by frozen waves, found no imaginary mode at its own wavevectors.", "The remaining notes are on the crystal's structure and ground state.", "The crystal lies 17 meV per atom above another structure of this formula, one from the Materials Project in space group C2/c."]}, "run_times": {"this_property": ["Drawing of randomly displaced supercells: 4 s on 4 vCPUs (Intel Xeon).", "r²SCAN+U single point, 74 runs (spin-polarised): from 21 s (60 atoms, 6 k-points) to 83 s (100 atoms, 2×2×2 k-mesh) on 16 vCPUs (AMD EPYC), summing to 54 min.", "PBEsol+U single point (20 atoms, 54 k-points, spin-polarised): 30 s on 4 vCPUs (AMD EPYC).", "PBEsol+U single point (20 atoms, 180 k-points, spin-polarised): 15 s on 16 vCPUs (AMD EPYC).", "PBEsol+U relaxation (20 atoms, 54 k-points, spin-polarised, 8 steps): 18 s on 16 vCPUs (AMD EPYC).", "PBEsol+U single point with band energies, 3 runs (20 atoms, 180 k-points, spin-polarised): from 16 s (bands at 10 k-points) to 26 s (bands at 102 k-points) on 16 vCPUs, summing to 65 s.", "PBEsol+U DFPT permittivity and Born charges with their ground state (20 atoms, 54 k-points, 96-point k-mesh for the field's response in a reduced basis, spin-polarised): 4.3 min on 16 vCPUs (AMD EPYC).", "phono3py and FourPhonon, phonon Boltzmann transport with three-phonon scattering and randomly sampled four-phonon processes, after a fit of force constants to given forces (20 atoms, 315 three-phonon q-points): 5.0 min on 16 vCPUs (Intel Xeon).", "Together these used 17 vCPU-hours."]}}